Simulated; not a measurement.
{"formula": "BaCuGe", "space_group": "P-6m2", "property": "Bader charges", "method": {"name": "r²SCAN, with Bader's analysis of the density", "program": "our DFT code", "known_error": "In our tests on over 100 crystals, our DFT code's and VASP's mean charges of an element differed by 0.01 e in the median, and by about 0.3 e at most, in perchlorates, where our DFT code's match a calculation with all the electrons."}, "notes": ["A Bader charge is not an oxidation state: in a salt it's usually smaller, and in an alloy it also counts how the atoms share the space.", "Our own script averages the atoms' charges, and gives any maximum of the density on a bond between two like atoms of a non-metal or metalloid to those atoms.", "Electrons between the atoms, as in an electride, count as an atom's unless the density has a maximum there."], "caution": "The crystal's structure or ground state is in some doubt; see the notes after the results.", "structure": {"cell": {"a": 4.236, "c": 5.013}, "sites": [["Ba", "1a", 0, 0, 0], ["Cu", "1d", "1/3", "2/3", 0.5], ["Ge", "1f", "2/3", "1/3", 0.5]], "relaxed_in": "r²SCAN", "starting_structure": "a guess, made by putting other elements into a known structure and scaling its cell"}, "values": {"mean_charges_e": {"Ba": 1.24, "Cu": -0.37, "Ge": -0.87}, "mean_basin_volumes_Å3": {"Ba": 28.4, "Cu": 20.8, "Ge": 28.7}}, "ground_state": {"method": "r²SCAN", "program": "our DFT code", "energy_above_hull_meV_per_atom": 67, "magnetic_order": "none"}, "notes_on_the_results": {"notes": ["The remaining notes are on the crystal's structure and ground state.", "The crystal's relaxation moved far from the starting structure.", "Another structure of this formula, one from Alexandria in space group P2_13, lies 26 meV per atom below the crystal."]}, "run_times": {"this_property": ["Our DFT code, r²SCAN single point with Bader charges (3 atoms, 3,328 k-points): 42 s on 4 vCPUs (Intel Xeon)."]}}